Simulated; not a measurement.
{"formula": "CaWO4", "space_group": "I4_1/a", "property": "the elastic constants, and the bulk, shear and Young's moduli", "method": {"name": "small strains, starting from the crystal as relaxed in RPBE", "program": "our DFT code", "run_in": "RPBE", "as_run": ["Our DFT code strained the relaxed crystal, in RPBE."], "in_general": "The cell is strained slightly along each independent direction, its atoms are relaxed, and the elastic constants are read from the stresses, in the ground state's own method and magnetic order. The moduli are Hill's means for a dense polycrystal at 0 K. They say how a perfect crystal gives at first, and nothing of when it yields or breaks. Our DFT code, VASP or ABINIT gives the forces and stresses, and our own scripts fit the constants to them. Outside our DFT code they also relax the atoms, and they correct VASP's stress for its cutoff."}, "notes": ["Our DFT code strained the relaxed crystal, in RPBE."], "structure": {"origin_choice": 2, "cell": {"a": 5.387, "c": 11.783}, "sites": [["Ca", "4a", 0, 0.25, 0.125], ["W", "4b", 0, 0.25, 0.625], ["O", "16f", 0.1425, 0.0077, 0.7085]], "relaxed_in": "RPBE", "starting_structure": "a measured one from the Crystallography Open Database"}, "values": {"bulk_modulus_in_GPa": 61, "shear_modulus_in_GPa": 27, "Young's_modulus_in_GPa": 71}, "notes_on_the_results": {"notes": ["Elastic constants in GPa (atoms relaxed under strains of about 1%, x along a and y in the plane of a and b): C₁₁ = 110, C₁₂ = 37.2, C₁₃ = 40.2, C₃₃ = 93.7, C₄₄ = 23.3, C₆₆ = 27.3, C₁₆ = −5.9.", "A polycrystal, by Hill's mean: bulk modulus 60.9 GPa, shear modulus 27.3 GPa, Young's modulus 71.3 GPa, Poisson's ratio 0.30."]}, "run_times": {"this_calculation": ["Our DFT code, RPBE relaxation in a fixed cell for the elastic constants, 4 runs (12 atoms, 128 k-points): from 10 s (7 steps) to 21 s (6 steps) on 16 vCPUs (Intel Xeon), summing to 63 s.", "Our DFT code, RPBE relaxation in a fixed cell for the elastic constants (12 atoms, 128 k-points, 2 steps): 31 s on 4 vCPUs (Intel Xeon).", "Together these used 19 vCPU-minutes."]}}